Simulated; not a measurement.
{"formula": "Mn3Ir", "space_group": "P6_3/mmc", "property": "magnetic moments under pressure", "method": {"name": "r²SCAN, from cells of slightly less and more volume with the shape and atoms relaxed, at 0 K", "program": "dft", "known_error": "In our tests of r²SCAN on three strongly magnetic metals, the net moment's fall with pressure was within 12% of the measured one in two of them, but three times too small in YFe₂, and in 29 crystals whose d ln m/d ln V was 1 or more, another meta-GGA found no magnetic order in half, and typically differed by a factor of two in the rest."}, "notes": ["r²SCAN can give V, Cr or Mn moments that are too large, or that the real metal lacks, and may then make it far too soft. In one test, on ten metals in which a third or more of the atoms were of those elements and had at least 1 μB, three bulk moduli were 24 to 43% below the measured ones, and the rest within 18%.", "The values leave out spin–orbit coupling.", "The remaining notes are on the crystal's structure and ground state.", "r²SCAN can give a metal moments that are too large, or that the real one lacks, and can choose the wrong order.", "r²SCAN's large moments on Mn made several metals' volumes over 5% too large in our tests."], "caution": "The crystal's structure or ground state is in some doubt; see the notes after the results.", "values": {"log_moment_slope_with_log_volume": 0.65, "hydrostatic_bulk_modulus_GPa": 134}, "structure": {"cell": {"a": 5.433, "c": 4.42}, "sites": [["Mn", "6h", 0.8305, 0.661, 0.25], ["Ir", "2c", "1/3", "2/3", 0.25]], "relaxed_in": "r²SCAN", "starting_structure": "a calculated one from the Materials Project"}, "ground_state": {"method": "r²SCAN", "program": "dft", "energy_above_hull_meV_per_atom": 28, "magnetic_order": "ferrimagnetic"}, "notes_on_the_results": {"notes": ["With 2% less and more volume (steps of 0.02 in ln V), and the shape and atoms relaxed, in the same magnetic order, the pressure changes by +2.81 and −2.56 GPa, which is a bulk modulus of 134 GPa. Each 1% of volume changes a by 0.33% and c by 0.33%.", "The integral of the spin density's size, which is 3.02 μB per atom, changes by −1.33% when squeezed and by +1.28% when stretched, so d ln m/d ln V is 0.65. The net moment changes by −0.017 and +0.018 μB per formula unit.", "The remaining notes are on the crystal's structure and ground state.", "The crystal lies 28 meV per atom above another structure of this formula, one built by analogy with a form of Re₃Ir, in space group Pm-3m.", "A non-collinear magnetic order, of which none was calculated, is likely to be lower.", "In its magnetic order, a distortion strains the crystal by up to 1.0% and shifts atoms by up to 0.06 Å, which is averaged out in the structure that is given."]}, "run_times": {"this_property": ["r²SCAN relaxation in a fixed cell, 8 runs (8 atoms, 768 k-points, spin-polarised): from 20 s (3 steps) to 32 s (4 steps) on 16 vCPUs (AMD EPYC), summing to 3.1 min."]}}